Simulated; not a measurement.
{"formula": "Sr2CrO4Cl", "space_group": "Pbcm", "property": "refractive index and optical absorption", "method": {"name": "r²SCAN+U by independent particles, moved to HSE06's gap, without excitons, local fields, phonons or spin–orbit coupling", "program": "dft", "known_error": "We have no test on magnets, and in our tests on 54 other crystals with direct gaps over 1.2 eV, it missed the refractive index measured below the gap by 3% on average."}, "notes": ["HSE06 can hold up moments and open a false gap in a compound that is really a metal, as many with one d electron or a mixed valence are.", "The onsets share the error of HSE06's gap. In our tests on 44 magnetic insulators of 3d metals, HSE06 missed the measured gap, mostly an edge of absorption, by 0.7 eV on average, and was usually too wide.", "Coordinates of k are in the reciprocal axes of the conventional cell.", "The remaining notes are on the crystal's structure and ground state.", "r²SCAN+U can choose the wrong magnetic order, or give one to a crystal that really has none."], "caution": "Some of these results are doubtful; see the notes after them.", "structure": {"cell": {"a": 6.515, "b": 7.472, "c": 11.429}, "sites": [["Sr", "4c", 0.1216, 0.25, 0], ["Sr", "4d", 0.3651, 0.534, 0.25], ["Cr", "4c", 0.6238, 0.25, 0], ["Cl", "4d", 0.023, 0.8283, 0.25], ["O", "8e", 0.2175, 0.5773, 0.0327], ["O", "8e", 0.4648, 0.2317, 0.6178]], "relaxed_in": "r²SCAN+U (U = 1 eV on Cr)", "starting_structure": "a calculated one from the Materials Project"}, "values": {"refractive_index_at_long_wavelengths": 1.83, "electronic_permittivity": 3.34, "refractive_index_at_589_nm": 1.87, "refractive_index_at_589_nm_by_polarisation": {"along a": 1.89, "along b": 1.86, "along c": 1.87}, "birefringence_at_long_wavelengths": 0.034, "birefringence_at_589_nm": 0.032, "abbe_number": null, "onset_of_direct_absorption_at_1_per_μm_eV": 2.55, "onset_above_band_gap_eV": 0.17, "onset_of_direct_absorption_at_10_per_μm_eV": 4.73, "direct_absorption_at_589_nm_per_μm": 0, "efficiency_of_an_ideal_solar_cell_0.5_μm_thick_by_direct_absorption_percent": 5.7}, "ground_state": {"method": "r²SCAN+U", "program": "dft", "energy_above_hull_meV_per_atom": 0, "magnetic_order": "ferromagnetic", "kind_of_order_is_decided_in_this_method": false}, "notes_on_the_results": {"notes": ["Every transition is moved up by 1.79 eV, which makes the least direct gap 2.40 eV, as in HSE06. That is also its band gap, to within 0.02 eV.", "The transition across r²SCAN+U's least direct gap, at the zone-boundary point k = (0.5, 0, 0), is forbidden or nearly so: its Kane energy 2|p|²/m is under 0.01 eV. No transition at that point up to 3.0 eV higher has a mean Kane energy of 1 eV.", "The polarisations' onsets lie close together: their spread, from where one reaches 1 per μm to where all do, is 0.03 eV.", "Up to 9 eV, the mean ε₂, smoothed by 0.1 eV, has peaks of 0.25 at 2.7 eV, 3.6 at 7.3 eV and 4.3 at 8.7 eV.", "The mean index rises by 0.1108 from 656 to 486 nm, for an Abbe number of 7.9, which doesn't count, since the crystal absorbs at or near those wavelengths.", "Sunlight (AM1.5G) offers 7.7 mA/cm² above the band gap of 2.38 eV, of which a film 500 nm thick on a mirror, with no reflection at its front, absorbs 3.0. With only the radiative loss of a perfect absorber with that gap, a film's efficiency would be 5.7%. That is as uncertain as the absorption near the edge.", "The shift exceeds the gap that it corrects, so the strength of the absorption near the edge is uncertain. Where that absorption is strong, the index is uncertain too, even at long wavelengths. In a magnet one shift for all transitions is crude, and those within an ion's own shell, which colour many such crystals, are missing.", "The remaining notes are on the crystal's structure and ground state.", "The magnetic order is undecided, since the lowest states are too close to rank with confidence.", "The gap depends on the order: in r²SCAN+U and on the same k-points, another state, with opposed spins and no net moment, has a gap that is 0.07 eV wider.", "In our tests on oxides of tetravalent or pentavalent Cr, so narrow a gap in r²SCAN with a U was typically a quarter of HSE06's. So it may be several times too narrow, though the only one that we could set against measurement was too wide."]}, "run_times": {"this_property": ["HSE06 single point with band energies (32 atoms, 18 k-points, bands at 8 k-points, spin-polarised): 2.5 min on 16 vCPUs (AMD EPYC).", "r²SCAN+U single point with independent-particle optics, 2 runs (32 atoms, 72 k-points, spin-polarised): 1.8 min (1 k-point for the optics, 103 empty bands) and 31 min (171 empty bands, k·p interpolation between the k-points) on 16 vCPUs (AMD EPYC).", "Together these used 9.4 vCPU-hours."]}}